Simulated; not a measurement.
{"step": "H2O* → OH* + H*", "face": "Ni(111)", "about": "Part of a network of reactions for the thermal atomic layer deposition of Ni on itself. The slab was cut from the crystal at rev-vdW-DF2's lattice (a = 3.497 Å), and is 6.1 Å thick, with its lowest 50% of atoms held. It's a magnet in rev-vdW-DF2, with up to 0.7 μB on an atom, and the learned potentials that proposed its structures take no spin. In rev-vdW-DF2's tests of this slab with Cl, CO and an adatom, a finer k-mesh than the energies' moved an energy of adsorption by up to 0.01 eV (0.8%), a wider cell (where the site was the same) by 0.007 eV (0.4%), and more held layers by 0.01 eV (0.6%), where the percentages are of those energies' mean size. r²SCAN+rVV10 makes the clean slab a stronger magnet than rev-vdW-DF2 does (0.81 μB an atom against 0.65), and can stand apart on it: counted from CH₄ and H₂, it puts a C atom 0.48 eV higher, against at most 0.13 on the pure metals without spin.", "method": "Plane-wave PAW DFT in our DFT code. rev-vdW-DF2 made the structures and vibrations, from starts that learned potentials proposed, and r²SCAN+rVV10, optB88-vdW and RPBE are single points on those structures. optB88-vdW is close kin to rev-vdW-DF2, so their agreement shows little, and RPBE has no dispersion, so it binds large fragments too weakly. A star marks what is adsorbed. Each fragment is alone in its cell on a clean face, where a film that grows is crowded and rough. Energies are electronic, with no zero-point energy unless they say so. The slab is Ni64, with its lowest 32 atoms held, in a cell of 0.85 nm² by 22.5 Å, with a dipole correction. Its k-mesh is 2×2 shifted for structures and 3×3 shifted for energies, which are extrapolated from a Gaussian smearing of 0.2 eV. Each energy had a search for lower electronic states. rev-vdW-DF2's also tested for a magnet, and the other methods have spin only where it found one. Wavenumbers are with the slab held still, so by the reduced mass the stretch of a bond to one of its atoms is too low, by up to about half where that atom is much the lighter. Reactants and products are each at their lowest found, and apart, from runs that aren't among those timed here. Free molecules and solids were relaxed in rev-vdW-DF2 too, in cells and meshes of their own, and each method has one cutoff for them and the slab. Atoms count as bonded within 1.22 times the sum of their covalent radii plus 0.1 Å, and hollows of different stacking aren't told apart.", "search": "The learned potential PET-MAD began 18 scans and 40 guesses with the bonds half made, and refined the lowest, which it also tried at 24 other places. Another learned potential climbed from 32 copies of the lowest tops. DFT tried 4 of the lowest paths, and a lower one may exist. Moves between sites and conformers are taken to be faster than the step. One calculator jumped between all these structures, which is the likely cause of any warning on its trajectory's energy.", "known_errors": ["Against 15 barriers of small molecules on Ru, Rh, Ir and NiAl, derived from measurements (three are those of functionals that match molecular beams, one of them RPBE), the mean absolute error was 0.41 eV (46% of the mean size) in rev-vdW-DF2, 0.50 (55%) in r²SCAN+rVV10, 0.35 (39%) in optB88-vdW and 0.16 (18%) in RPBE. On average rev-vdW-DF2 put the 7 from the gas 0.56 eV (77%) too low, the 5 splittings on the surface 0.29 eV (31%) too low and the 3 recombinations 0.28 eV (22%) too high. In rev-vdW-DF2, 29 differences between them of over 0.2 eV (0.87 on average) were 58% off, and 86% had the right sign. So rev-vdW-DF2 missed our pass mark (0.2 eV and 25%, with differences under 50% off and 85% right in sign). RPBE met it. Trends between faces are barely tested. No measured case had a halogen, a precursor or a large ligand, or was on Mo or a silicide.", "A random 162 steps were searched again on PET-MAD alone, about three times as hard and from another seed. In rev-vdW-DF2 its top was over 0.1 eV lower (about 14% of a typical barrier) in 24, and that much higher in 11. Only 10 of the lower ones were converged saddles that lead to the products, and those were at most 0.5 eV lower.", "As a test of the program alone, VASP made r²SCAN+rVV10 single points on the same structures for 1099 steps of smaller fragments without spin. Its barriers differed from our DFT code's by a mean 0.004 eV (0.6% of their mean size), and by at most 0.03."], "outcome": "The top is a saddle that was converged on DFT's forces, with a negative curvature along its mode. DFT relaxations from its two sides gave the structures before and after it. Those could stop at 0.05 eV/Å, so either may be a shelf and no true minimum.", "top_above_the_reactants_eV": {"rev-vdW-DF2": 0.92, "r²SCAN+rVV10": 1.0, "optB88-vdW": 0.95, "RPBE": 1.01, "range": "0.09 eV, 9% of their mean size (0.08 eV without RPBE)"}, "top_above_the_free_molecule_eV": {"rev-vdW-DF2": 0.48, "r²SCAN+rVV10": 0.41, "optB88-vdW": 0.48, "RPBE": 0.96, "range": "0.55 eV, 94% of their mean size (0.07 eV without RPBE)", "signs": "agree"}, "reaction_energy_eV": {"rev-vdW-DF2": -0.47, "r²SCAN+rVV10": -0.73, "optB88-vdW": -0.45, "RPBE": -0.17, "range": "0.56 eV, 123% of their mean size (0.28 eV without RPBE)", "signs": "agree"}, "rates": {"about": "By transition-state theory, at kT/h over the highest in free energy of the top and the two sides, with no tunnelling, diffusion or count of equivalent paths. Where two fragments meet, a constant is per site, and is to be multiplied by both coverages. The adsorbate's atoms vibrate harmonically on a rigid slab, with imaginary modes and those under 50 cm⁻¹ raised to that, which understates the entropy of what is loosely bound.", "°C": [200, 300, 400], "forward": {"rev-vdW-DF2_zero_point_change_to_the_top_eV": -0.2, "rev-vdW-DF2_prefactor_over_the_top_at_300_°C_per_s": "7.9e+11", "log10_rate_constant_per_s": {"rev-vdW-DF2": [4.2, 5.6, 6.5], "r²SCAN+rVV10": [3.4, 4.9, 6.0], "optB88-vdW": [4.0, 5.4, 6.4], "RPBE": [3.3, 4.8, 5.9], "range": [0.9, 0.8, 0.6], "range_without_RPBE": [0.8, 0.7, 0.5]}}, "backward": {"rev-vdW-DF2_zero_point_change_to_the_top_eV": -0.1, "rev-vdW-DF2_prefactor_over_the_top_at_300_°C_per_s": "4.8e+13", "log10_rate_constant_per_s": {"rev-vdW-DF2": [-0.2, 2.3, 4.1], "r²SCAN+rVV10": [-3.8, -0.7, 1.5], "optB88-vdW": [-0.2, 2.3, 4.1], "RPBE": [2.0, 4.2, 5.7], "range": [5.8, 4.9, 4.2], "range_without_RPBE": [3.6, 3.0, 2.6]}}, "from_the_gas": {"about": "Of an ideal gas that is trapped at every collision, and then either leaves or takes this step, on 15 sites a nm².", "collisions_per_site_and_s_at_10_Pa": [19000.0, 17000.0, 16000.0], "log10_chance_per_collision": {"rev-vdW-DF2": [-6.4, -5.7, -5.1], "r²SCAN+rVV10": [-5.6, -5.0, -4.6], "optB88-vdW": [-6.4, -5.7, -5.1], "RPBE": [-11.5, -9.9, -8.7], "range": [5.9, 4.9, 4.1], "range_without_RPBE": [0.8, 0.7, 0.5]}}}, "in_rev-vdW-DF2": {"apart": {"H2O*": "O to 1 Ni", "H*": "H to 3 Ni", "OH*": "O to 3 Ni"}, "along_the_path": {"before": {"eV_against_the_top_on_the_structures_mesh": -0.92, "parting_O1–H2_Å": 0.98, "bonded": "O to 1 Ni"}, "top": {"eV_against_the_top_on_the_structures_mesh": 0.0, "parting_O1–H2_Å": 1.53, "bonded": "O to 1 Ni; H to 2 Ni"}, "after": {"eV_against_the_top_on_the_structures_mesh": -1.32, "parting_O1–H2_Å": 2.72, "bonded": "O to 3 Ni; H to 3 Ni"}}, "at_the_top": {"bonds_to_the_slab_Å": {"O1–Ni(s)": [1.92], "H2–Ni(s)": [1.75, 1.77]}, "own_bonds_Å": {"O1–H3": 0.98}, "bader_charge_e": -0.39, "bader_charges_e": {"O1": -0.97, "H2": 0.05, "H3": 0.53}, "work_function_eV": {"clean": 5.33, "with_it": 5.35}, "d_band_centre_of_the_bonded_atoms_when_clean_eV": -1.46, "moment_of_the_cell_μB": {"clean": 41.45, "with_it": 41.07}, "largest_move_of_a_slab_atom_Å": 0.13, "wavenumbers_cm-1": "862i 98 131 399 429 669 738 812 3591", "structure_Å": "O1 0.00 0.00 2.01; H2 -1.13 -0.55 1.14; H3 -0.39 0.81 2.40; Ni(s) 0.28 0.25 0.13; Ni(s) -1.01 -1.92 0.01; Ni(s) -2.23 0.21 0.02"}}, "notes": ["No barrier was sought between the gas and its adsorbed state."], "run_times": ["a search for a fragment's poses with the learned potential PET-MAD (67 atoms): 143 s on 16 vCPUs (Intel Xeon).", "a search for a step's saddles with the learned potential PET-MAD (67 atoms): 1,385 s on 16 vCPUs (AMD EPYC).", "rev-vdW-DF2 search for a saddle and its ends in our DFT code, with the learned potential PET-MAD choosing the steps, 2 runs (67 atoms): 738 to 2,218 s each on 16 vCPUs (AMD EPYC, Intel Xeon).", "rev-vdW-DF2 relaxation of a slab in our DFT code (64 atoms): 78 s on 16 vCPUs (AMD EPYC).", "rev-vdW-DF2 single point on a slab in our DFT code, with a search for lower electronic states, 3 runs (64 to 67 atoms): 145 to 210 s each on 16 vCPUs (AMD EPYC, Intel Xeon).", "r²SCAN+rVV10 single point on a slab in our DFT code, with a search for lower electronic states, 2 runs (64 to 67 atoms): 494 to 550 s each on 16 vCPUs (Intel Xeon).", "optB88-vdW single point on a slab in our DFT code, with a search for lower electronic states, 2 runs (64 to 67 atoms): 134 to 158 s each on 16 vCPUs (AMD EPYC).", "RPBE single point on a slab in our DFT code, with a search for lower electronic states, 2 runs (64 to 67 atoms): 111 to 316 s each on 16 vCPUs (AMD EPYC, Intel Xeon).", "searches for saddles and their ends with a learned potential, and not DFT (67 atoms): 11 s on one shared H100.", "rev-vdW-DF2 force constants of an adsorbate by finite differences in our DFT code (67 atoms): 316 s on 16 vCPUs (AMD EPYC)."]}